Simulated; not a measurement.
{"formula": "Ta4V2C3S3", "space_group": "C2/c", "property": "Bader charges", "method": {"name": "r²SCAN, with Bader's analysis of the density", "program": "our DFT code", "known_error": "In our tests on over 100 crystals, our DFT code's and VASP's mean charges of an element differed by 0.01 e in the median, and by about 0.3 e at most, in perchlorates, where our DFT code's match a calculation with all the electrons."}, "notes": ["A Bader charge is not an oxidation state: in a salt it's usually smaller, and in an alloy it also counts how the atoms share the space.", "Our own script averages the atoms' charges, and gives any maximum of the density on a bond between two like atoms of a non-metal or metalloid to those atoms.", "Electrons between the atoms, as in an electride, count as an atom's unless the density has a maximum there.", "The values leave out spin–orbit coupling.", "The remaining notes are on the crystal's structure and ground state.", "r²SCAN can give a metal moments that are too large, or that the real one lacks, and can choose the wrong order."], "structure": {"cell": {"a": 9.786, "b": 5.656, "c": 11.772, "beta": 106.09}, "sites": [["Ta", "8f", 0.1147, 0.0881, 0.0957], ["Ta", "8f", 0.221, 0.0825, 0.4043], ["V", "8f", 0.0512, 0.4193, 0.9095], ["C", "4c", 0.25, 0.25, 0], ["C", "8f", 0.0822, 0.2523, 0.5], ["S", "4e", 0, 0.9046, 0.25], ["S", "8f", 0.16, 0.4233, 0.25]], "relaxed_in": "r²SCAN", "starting_structure": "a calculated one from the Open Quantum Materials Database"}, "values": {"mean_charges_e": {"Ta": 1.75, "V": 1.35, "C": -1.96, "S": -1.27}, "mean_basin_volumes_Å3": {"Ta": 11.9, "V": 9.0, "C": 11.6, "S": 18.6}}, "ground_state": {"method": "r²SCAN", "program": "our DFT code", "energy_above_hull_meV_per_atom": 147, "magnetic_order": "antiferromagnetic"}, "run_times": {"this_property": ["Our DFT code, r²SCAN single point with Bader charges (24 atoms, 288 k-points, spin-polarised): 3.1 min on 16 vCPUs (Intel Xeon)."]}}